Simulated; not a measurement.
{"formula": "Rh4GeSi3", "space_group": "Pm", "property": "Bader charges", "method": {"name": "r²SCAN, with Bader's analysis of the density", "program": "our DFT code", "known_error": "In our tests on over 100 crystals, our DFT code's and VASP's mean charges of an element differed by 0.01 e in the median, and by about 0.3 e at most, in perchlorates, where our DFT code's match a calculation with all the electrons."}, "notes": ["Sites are numbered by element in the order of the structure's list, and are given only where an element's atoms differ by 0.05 e or more.", "A Bader charge is not an oxidation state: in a salt it's usually smaller, and in an alloy it also counts how the atoms share the space.", "Our own script averages the atoms' charges, and gives any maximum of the density on a bond between two like atoms of a non-metal or metalloid to those atoms.", "Electrons between the atoms, as in an electride, count as an atom's unless the density has a maximum there."], "values": {"mean_charges_e": {"Rh": -0.69, "Ge": 0.39, "Si": 0.79}, "charges_of_unlike_sites_e": {"Rh1": -0.68, "Rh2": -0.75, "Rh3": -0.59, "Rh4": -0.75, "Si1": 0.87, "Si2": 0.72, "Si3": 0.79}, "mean_basin_volumes_Å3": {"Rh": 16.5, "Ge": 13.0, "Si": 11.0}}, "structure": {"cell": {"a": 5.579, "b": 3.13, "c": 6.413, "beta": 90.17}, "sites": [["Rh", "1a", 0, 0, 0], ["Rh", "1a", 0.4952, 0, 0.0907], ["Rh", "1b", 0.0054, 0.5, 0.6048], ["Rh", "1b", 0.4975, 0.5, 0.5058], ["Ge", "1a", 0.8157, 0, 0.357], ["Si", "1a", 0.315, 0, 0.741], ["Si", "1b", 0.1889, 0.5, 0.2399], ["Si", "1b", 0.6855, 0.5, 0.8569]], "relaxed_in": "r²SCAN", "starting_structure": "a calculated one from the Open Quantum Materials Database"}, "ground_state": {"method": "r²SCAN", "program": "our DFT code", "energy_above_hull_meV_per_atom": 10, "magnetic_order": "none"}, "run_times": {"this_property": ["Our DFT code, r²SCAN single point with Bader charges (8 atoms, 756 k-points): 22 s on 16 vCPUs (AMD EPYC)."]}}